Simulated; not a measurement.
{"material": "amorphous Zr₀.₇Mg₀.₃O₁.₇ on GaN", "family": "amorphous insulators on GaN and silicon carbide", "design": {"channel": "GaN", "host": "Zr", "guest": "Mg", "share": 0.3, "nitrogen": 0}, "what": "one cell of amorphous Zr₀.₇Mg₀.₃O₁.₇", "formula": "Mg12Zr28O68", "method": "Quenched from the melt with the learned potential PET-MAD, which also gave the vibrations, and relaxed with its cell in r²SCAN (our DFT code). The gap with vibrations is from one snapshot, so its difference from the gap at rest is noisy. A gap is at Γ. It passes over one filled level for every 20 anions, and up to as many empty ones that are spread over fewer than ten atoms. The optical permittivity is from r²SCAN in VASP.", "check_against_measurements": {"summary": "Barriers for holes were compared with 18 photoemission values from three groups, mostly of simple oxides on GaN. A change of insulator within one group's values was 0.63 eV off, against 1.03 eV for predicting no change, but among the metal oxides alone it was hardly better than predicting no change. Barriers for electrons failed the same check (1.6 eV off, no better than no change), and oxynitrides, the interface's own dipole and the other properties are unchecked.", "properties": {"barrier for holes": {"bar": "missed, with an error in a change of 0.63 eV, where 0.5 was allowed and predicting no change gives 1.03", "least_change_taken_as_resolved": "0.65 eV"}}, "failed": {"barrier for electrons": "an error in a change of 1.63 eV, against a bar of 0.50 and 1.60 for predicting no change"}}, "caveats": ["The hybrid's gaps of these glasses can miss those of real films by about 2 eV either way. Silica's is 9.9 eV against a measured 8.9 (Afanas'ev and Stesmans, 2000), and MgO's barriers on GaN are 2.3 eV for holes and 0.1 for electrons, against a measured 1.2 and 2.8 (Supardan and colleagues, 2019)."], "caution": "Some of these results are doubtful; see the notes after them.", "quench_ps": 14.1, "partly_crystallised": false, "density_g_cm3": 4.94, "optical_permittivity_zz": 4.255, "gap_ev": {"r2scan": 4.318, "hse06": 5.393, "dielectric_dependent_pbe0": 5.685, "dielectric_dependent_pbe0_with_vibrations": 5.64}, "cations": {"Mg": {"anions_around": 5.167, "median_bond_angstrom": 2.053}, "Zr": {"anions_around": 6.607, "median_bond_angstrom": 2.125}}, "largest_force_left_ev_angstrom": 0.033, "structure_from_learned_potential": {"lattice_angstrom": [[10.992, 0.0, 0.0], [0.0, 10.992, 0.0], [0.0, 0.0, 10.992]], "sites_fractional": [["Mg", 0.4165, 0.0387, 0.6293], ["O", 0.6363, 0.5654, 0.8762], ["O", 0.0609, 0.6052, 0.5462], ["Mg", 0.8105, 0.398, 0.6332], ["Zr", 0.9614, 0.2093, 0.1438], ["O", 0.0272, 0.2969, 0.3266], ["O", 0.6332, 0.9865, 0.6664], ["Zr", 0.3407, 0.7631, 0.1898], ["O", 0.8416, 0.3216, 0.4813], ["O", 0.7769, 0.7522, 0.6868], ["O", 0.3497, 0.1917, 0.5206], ["O", 0.2597, 0.9402, 0.5933], ["O", 0.1022, 0.3755, 0.5383], ["O", 0.7259, 0.966, 0.1893], ["Zr", 0.9122, 0.1428, 0.8171], ["Mg", 0.8873, 0.8959, 0.5572], ["Zr", 0.1778, 0.4984, 0.152], ["O", 0.6394, 0.4314, 0.6677], ["Mg", 0.216, 0.5103, 0.5975], ["Zr", 0.4525, 0.3556, 0.6178], ["O", 0.6115, 0.2288, 0.9607], ["Mg", 0.1177, 0.9265, 0.088], ["Zr", 0.9673, 0.4583, 0.9081], ["Zr", 0.694, 0.8907, 0.8039], ["O", 0.7298, 0.1363, 0.401], ["O", 0.626, 0.4833, 0.1096], ["O", 0.8601, 0.6001, 0.0451], ["Zr", 0.94, 0.6544, 0.6763], ["O", 0.0863, 0.0927, 0.7614], ["O", 0.2831, 0.3428, 0.7068], ["O", 0.2035, 0.6748, 0.0943], ["O", 0.4851, 0.7555, 0.0528], ["Zr", 0.3019, 0.4348, 0.8734], ["Zr", 0.6991, 0.3239, 0.3435], ["O", 0.4336, 0.0932, 0.0406], ["Zr", 0.6481, 0.6592, 0.0463], ["O", 0.5727, 0.2746, 0.4837], ["O", 0.5304, 0.7707, 0.7712], ["O", 0.4761, 0.3739, 0.8297], ["Zr", 0.9221, 0.7653, 0.9894], ["Mg", 0.8856, 0.907, 0.2757], ["O", 0.2808, 0.3397, 0.2088], ["Mg", 0.1327, 0.2484, 0.671], ["Zr", 0.6125, 0.8971, 0.3314], ["Zr", 0.6687, 0.3788, 0.8571], ["Zr", 0.9855, 0.4631, 0.423], ["O", 0.3667, 0.0295, 0.8073], ["Zr", 0.4325, 0.6077, 0.4447], ["O", 0.8535, 0.9688, 0.8177], ["O", 0.8535, 0.5081, 0.7597], ["Zr", 0.4656, 0.441, 0.1906], ["Zr", 0.9326, 0.1606, 0.4322], ["Mg", 0.3588, 0.7062, 0.6997], ["O", 0.7679, 0.2438, 0.7349], ["Zr", 0.4497, 0.1857, 0.8742], ["O", 0.951, 0.0738, 0.2757], ["O", 0.6022, 0.6772, 0.5073], ["O", 0.0064, 0.3888, 0.1044], ["O", 0.3514, 0.4339, 0.4736], ["O", 0.4732, 0.7753, 0.3268], ["O", 0.1034, 0.1347, 0.5006], ["O", 0.0272, 0.8872, 0.4317], ["O", 0.6885, 0.7145, 0.2229], ["O", 0.0792, 0.8623, 0.9243], ["O", 0.8391, 0.5641, 0.5232], ["O", 0.0185, 0.8277, 0.671], ["O", 0.1475, 0.4887, 0.9654], ["O", 0.3738, 0.488, 0.0409], ["O", 0.5153, 0.0281, 0.2388], ["O", 0.5228, 0.008, 0.4713], ["Zr", 0.4168, 0.8999, 0.9369], ["O", 0.2884, 0.8087, 0.8301], ["O", 0.2887, 0.6834, 0.5227], ["Zr", 0.4599, 0.1508, 0.3782], ["Zr", 0.6821, 0.1382, 0.589], ["O", 0.295, 0.2589, 0.9541], ["O", 0.007, 0.6471, 0.8554], ["O", 0.0126, 0.3163, 0.7992], ["O", 0.2814, 0.1115, 0.3096], ["O", 0.7777, 0.257, 0.1894], ["O", 0.9738, 0.8371, 0.1427], ["O", 0.5942, 0.9804, 0.9402], ["O", 0.5322, 0.267, 0.2376], ["O", 0.5826, 0.4938, 0.3516], ["O", 0.5181, 0.1875, 0.6944], ["O", 0.8141, 0.3734, 0.9619], ["Mg", 0.1341, 0.7145, 0.4175], ["Zr", 0.1845, 0.9806, 0.4331], ["O", 0.8654, 0.0743, 0.5882], ["O", 0.2961, 0.909, 0.0757], ["O", 0.4551, 0.5594, 0.6395], ["O", 0.7776, 0.8363, 0.4118], ["Zr", 0.6257, 0.6234, 0.6955], ["O", 0.892, 0.1366, 0.9941], ["Zr", 0.2847, 0.1691, 0.1239], ["Mg", 0.2072, 0.2763, 0.4166], ["Zr", 0.1467, 0.9228, 0.7573], ["Mg", 0.8157, 0.4444, 0.127], ["O", 0.2477, 0.5794, 0.7699], ["O", 0.1214, 0.1089, 0.0979], ["O", 0.0908, 0.5624, 0.3062], ["O", 0.3536, 0.5779, 0.2632], ["Mg", 0.1794, 0.6821, 0.9094], ["O", 0.2254, 0.8393, 0.3109], ["O", 0.745, 0.7899, 0.9592], ["Zr", 0.7261, 0.6297, 0.3806], ["Zr", 0.6273, 0.0932, 0.1022], ["O", 0.8186, 0.4781, 0.3044]]}, "structure_after_r2scan": {"lattice_angstrom": [[10.956, -0.209, -0.214], [-0.209, 11.152, -0.177], [-0.214, -0.177, 10.833]], "sites_fractional": [["Mg", 0.3907, 0.0473, 0.6213], ["O", 0.6465, 0.5509, 0.871], ["O", 0.0757, 0.6056, 0.5511], ["Mg", 0.8414, 0.3546, 0.6641], ["Zr", 0.9481, 0.2224, 0.1415], ["O", 0.0123, 0.3006, 0.3305], ["O", 0.6801, 0.9574, 0.6463], ["Zr", 0.3382, 0.775, 0.203], ["O", 0.8276, 0.3118, 0.4834], ["O", 0.7834, 0.7416, 0.6949], ["O", 0.3475, 0.1952, 0.5232], ["O", 0.2385, 0.948, 0.5807], ["O", 0.0885, 0.3798, 0.5499], ["O", 0.7151, 0.9602, 0.1902], ["Zr", 0.9099, 0.1255, 0.821], ["Mg", 0.8642, 0.913, 0.5778], ["Zr", 0.1686, 0.5087, 0.1551], ["O", 0.6537, 0.4059, 0.6715], ["Mg", 0.2209, 0.5027, 0.606], ["Zr", 0.4578, 0.3449, 0.6193], ["O", 0.6073, 0.2218, 0.9683], ["Mg", 0.1077, 0.9482, 0.0837], ["Zr", 0.9761, 0.4686, 0.9078], ["Zr", 0.6867, 0.8736, 0.8111], ["O", 0.7403, 0.0746, 0.4223], ["O", 0.621, 0.459, 0.0847], ["O", 0.9298, 0.6026, 0.0444], ["Zr", 0.9483, 0.6613, 0.6681], ["O", 0.0893, 0.0927, 0.775], ["O", 0.2824, 0.346, 0.7034], ["O", 0.2075, 0.6789, 0.0977], ["O", 0.468, 0.7758, 0.0564], ["Zr", 0.3187, 0.4429, 0.8735], ["Zr", 0.6918, 0.3353, 0.3394], ["O", 0.4207, 0.0969, 0.0403], ["Zr", 0.5994, 0.6497, 0.0212], ["O", 0.5784, 0.2646, 0.4765], ["O", 0.5484, 0.7431, 0.7743], ["O", 0.4822, 0.3617, 0.8254], ["Zr", 0.9257, 0.7698, 0.9775], ["Mg", 0.8779, 0.9185, 0.268], ["O", 0.2844, 0.3624, 0.1792], ["Mg", 0.1218, 0.2488, 0.6796], ["Zr", 0.6169, 0.9243, 0.3516], ["Zr", 0.6727, 0.3661, 0.8747], ["Zr", 0.9797, 0.4643, 0.4265], ["O", 0.3452, 0.0309, 0.8041], ["Zr", 0.4385, 0.5931, 0.4466], ["O", 0.8582, 0.9478, 0.8383], ["O", 0.8598, 0.5105, 0.7478], ["Zr", 0.4655, 0.4451, 0.1793], ["Zr", 0.9279, 0.1536, 0.4329], ["Mg", 0.3814, 0.6995, 0.7086], ["O", 0.7564, 0.2249, 0.7609], ["Zr", 0.4455, 0.182, 0.873], ["O", 0.9588, 0.0834, 0.2622], ["O", 0.6091, 0.659, 0.5084], ["O", 0.0291, 0.3837, 0.1011], ["O", 0.3446, 0.424, 0.4677], ["O", 0.4923, 0.7809, 0.3282], ["O", 0.1031, 0.1506, 0.5066], ["O", 0.9849, 0.9457, 0.4358], ["O", 0.7024, 0.6582, 0.181], ["O", 0.0862, 0.8675, 0.9211], ["O", 0.8456, 0.5808, 0.5056], ["O", 0.0159, 0.836, 0.6595], ["O", 0.1618, 0.4894, 0.9577], ["O", 0.4169, 0.5333, 0.0169], ["O", 0.5145, 0.0364, 0.2442], ["O", 0.5097, 0.0214, 0.4819], ["Zr", 0.4013, 0.9145, 0.9543], ["O", 0.2953, 0.8104, 0.828], ["O", 0.3113, 0.679, 0.5311], ["Zr", 0.4471, 0.1559, 0.3729], ["Zr", 0.6788, 0.1257, 0.5966], ["O", 0.3012, 0.2689, 0.9475], ["O", 0.0233, 0.651, 0.8428], ["O", 0.9899, 0.3113, 0.79], ["O", 0.2655, 0.1294, 0.301], ["O", 0.7565, 0.2268, 0.2079], ["O", 0.9684, 0.8522, 0.1344], ["O", 0.5828, 0.978, 0.933], ["O", 0.5143, 0.273, 0.2355], ["O", 0.5785, 0.4909, 0.338], ["O", 0.5173, 0.1685, 0.6955], ["O", 0.8246, 0.391, 0.9794], ["Mg", 0.1611, 0.6995, 0.4298], ["Zr", 0.159, 0.9929, 0.424], ["O", 0.8774, 0.0996, 0.6173], ["O", 0.2847, 0.9189, 0.0969], ["O", 0.47, 0.5366, 0.6383], ["O", 0.7704, 0.8197, 0.3923], ["Zr", 0.6536, 0.5942, 0.6889], ["O", 0.86, 0.1411, 0.9976], ["Zr", 0.2738, 0.1866, 0.1132], ["Mg", 0.2028, 0.2848, 0.4331], ["Zr", 0.152, 0.9285, 0.7573], ["Mg", 0.8026, 0.5061, 0.122], ["O", 0.2673, 0.5804, 0.7717], ["O", 0.1084, 0.1271, 0.0777], ["O", 0.0903, 0.5608, 0.3139], ["O", 0.3558, 0.5837, 0.261], ["Mg", 0.192, 0.6828, 0.9098], ["O", 0.2145, 0.8373, 0.33], ["O", 0.7379, 0.7659, 0.9591], ["Zr", 0.7256, 0.6394, 0.3692], ["Zr", 0.6305, 0.0952, 0.1078], ["O", 0.816, 0.4725, 0.2983]]}, "notes_on_the_results": {"known_limit": "Against 12 measured cases on GaN and SiC, ten of this method's conduction edges were within about 0.8 eV, as often high as low. MgO's was about 3 eV too low, and that of an oxide of Al and Ti 1.5 eV too high. So a change in the barrier for electrons between insulators was no better than predicting none. "}, "run_times": ["r²SCAN and HSE06 on the channel's crystal in our DFT code (4 atoms): 11 s on 16 vCPUs (Intel Xeon).", "melt, quench and vibrations of the glass with PET-MAD, 6 runs (108 atoms): 1,157 to 1,258 s each on 4 vCPUs (Intel Xeon).", "r²SCAN relaxation of the glass in our DFT code, 6 runs (108 atoms): 94 to 515 s each on 16 vCPUs (AMD EPYC, Intel Xeon).", "levels of the glass in our DFT code, once with HSE06 and twice with dielectric-dependent PBE0, 6 runs (108 atoms): 250 to 481 s each on 16 vCPUs (AMD EPYC).", "melt and quench of the insulator on the channel with PET-MAD, 10 runs (285 atoms): 736 to 1,942 s each on 16 vCPUs (AMD EPYC, Intel Xeon).", "r²SCAN relaxation of the stack in our DFT code, 10 runs (375 atoms): 275 to 1,106 s each on 16 vCPUs (AMD EPYC, Intel Xeon)."]}